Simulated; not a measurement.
{"formula": "CaBiO3", "space_group": "P2_1/c", "property": "quasiparticle band gap", "method": {"name": "G₀W₀ from r²SCAN, without phonons or spin–orbit coupling, but for the values that name the coupling", "program": "dft", "known_error": "In our tests on nine simple compounds of Tl, Pb or Bi, G₀W₀ from r²SCAN was 0.3 eV too wide on average with spin–orbit coupling."}, "notes": ["For the gap with spin–orbit coupling, each band edge is moved as the coupling moves it in r²SCAN.", "The DFT code gives the quasiparticle levels, and our own scripts extrapolate them in plane waves and k-points and interpolate them onto a denser mesh of k-points.", "Coordinates of k are in the reciprocal axes of the conventional cell."], "values": {"band_gap_eV": 1.79, "gap_type": "indirect", "valence_top_at": "zone-boundary point k = (0.5, 0.5, 0)", "conduction_bottom_at": "zone-boundary point k = (0.5, 0, 0)", "least_direct_gap_eV": 2.42, "least_direct_gap_at": "zone-boundary point k = (0.5, 0, 0)", "numerical_error_eV": 0.09, "quasiparticle_weight_at_valence_top": 0.74, "quasiparticle_weight_at_conduction_bottom": 0.77, "gap_between_the_same_states_in_r²SCAN_eV": 1.03, "gap_between_the_same_states_with_bare_exchange_eV": 6.7, "band_gap_with_spin_orbit_eV": 1.69, "valence_top_with_spin_orbit_at": "zone-boundary point k = (0.5, 0.5, −0.5)", "least_direct_gap_with_spin_orbit_eV": 2.32}, "structure": {"cell": {"a": 5.744, "b": 6.015, "c": 10.08, "beta": 124.4}, "sites": [["Ca", "4e", 0.2279, 0.0565, 0.7443], ["Bi", "2a", 0, 0, 0], ["Bi", "2d", 0.5, 0, 0.5], ["O", "4e", 0.1396, 0.1805, 0.4396], ["O", "4e", 0.2457, 0.7087, 0.4212], ["O", "4e", 0.397, 0.0693, 0.265]], "relaxed_in": "r²SCAN", "starting_structure": "a calculated one from the Materials Project"}, "ground_state": {"method": "r²SCAN", "program": "dft", "energy_above_hull_meV_per_atom": 20, "band_gap_eV": 1.03, "band_gap_with_spin_orbit_eV": 0.93, "magnetic_order": "none"}, "notes_on_the_results": {"notes": ["On 24 k-points, with the screening and the empty bands cut off at 100 eV, G₀W₀'s gap is an unconverged 1.74 eV. Extrapolating the mesh, from 8 and 24 points, changes that by −0.04 eV. Extrapolating the basis, by runs with harder PAW files and cutoffs of up to 260 eV on a coarser mesh, and by a remainder that is fitted to higher cutoffs in small cells, changes it by +0.10 eV. An edge lies between the mesh's points, where the correction is interpolated. The numerical error is about ±0.09 eV, mostly from carrying the basis's effect from the coarser mesh to the edge states.", "The remaining notes are on the crystal's structure and ground state.", "The crystal lies 20 meV per atom above another structure of this formula, one from OQMD in space group R3."]}, "run_times": {"this_property": ["G₀W₀@r²SCAN quasiparticle energies with their ground state, 4 runs (20 atoms): from 14 s (2 k-points, 738 bands, 100 eV screening cutoff) to 53 s (2 k-points, 1,485 bands, 165 eV screening cutoff) on 4 vCPUs (AMD EPYC), summing to 2.1 min.", "G₀W₀@r²SCAN quasiparticle energies with their ground state, 2 runs (20 atoms): 13 s (24 k-points, 738 bands, 100 eV screening cutoff) and 41 s (2 k-points, 2,837 bands, 260 eV screening cutoff) on 16 vCPUs (AMD EPYC).", "r²SCAN single point with band energies (20 atoms, 36 k-points, bands at 8 k-points): 8 s on 4 vCPUs (Intel Xeon 6975P-C).", "r²SCAN+SOC single point with band energies (20 atoms, 36 k-points, with a search for the band edges over many further k-points): 3 s on one H100 GPU.", "Together these used 23 vCPU-minutes and 3 s of an H100."]}}